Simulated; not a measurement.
{"formula": "Hf3SiO8", "space_group": "I-42m", "property": "point defect", "of": {"defect": "Al on Hf's site", "site": ["Hf", "4d", 0, 0.5, 0.25]}, "method": {"name": "r²SCAN supercell at one k-point, searched from several starting structures in PBEsol, relaxed in VASP, given its energies by single points in our DFT code, corrected for its size, and set against HSE06's band edges", "program": "VASP 6.6.1 for the supercells' structures, with our DFT code for their energies, our DFT code for the band edges and the permittivity, and pydefect 0.10.1 for the correction", "known_error": "Twenty-four acceptors' levels were 0.26 eV from measured ones on average, and mostly too deep, and localised holes were up to 0.8 eV too deep; formation energies were 0.5 eV off for Schottky and Frenkel pairs, nearly all in halides, and a like calculation of neutral oxygen vacancies was 0.8 eV off. All those tests but the oxygen vacancies' had VASP's energies for the supercells, and not our DFT code's. The cells weren't relaxed again in our DFT code, which would usually change the energies only slightly. A capture's relaxation and emission peak are more sensitive to that."}, "notes": ["Charges from +1 to −1 were calculated, in a supercell of 96 atoms whose images lie 9.9 Å apart. There, at one mean-value k-point, away from Γ, VASP relaxed nine defect structures with PBEsol, and then, with r²SCAN, the best at each charge that the defect held. A relaxation stops, often at its first step in the second functional, once it is predicted to gain under 4 meV more in the first or 8 meV in the second, and that gain is counted. One that runs out of steps may have up to 50 meV left. The size correction (after Kumagai and Oba) uses a static permittivity of 15 to 22 by axis. Of two sites it is on the one that is lowest at a charge of −1, by 1.48 eV in PBEsol. Its other charges were started only there, and on another site its levels may differ.", "The remaining notes are on the crystal's structure and ground state.", "The gap in r²SCAN is typically 20 to 30% too narrow, by our tests."], "caution": "Some of these results are doubtful; see the notes after them.", "structure": {"cell": {"a": 4.934, "c": 10.405}, "sites": [["Hf", "2a", 0, 0, 0], ["Hf", "4d", 0, 0.5, 0.25], ["Si", "2b", 0, 0, 0.5], ["O", "8i", 0.19, 0.19, 0.1614], ["O", "8i", 0.2026, 0.2026, 0.4162]], "relaxed_in": "r²SCAN", "starting_structure": "an ordered model of a disordered alloy, made by putting other elements into a structure from the Materials Project or the Crystallography Open Database and relaxing it with the learned potential PET-OMat"}, "values": {"host_band_gap_eV": 6.32, "stable_charges": [1, 0, -1], "transition_levels": [{"charges": "+1/0", "above_valence_band_eV": null, "below_conduction_band_eV": null}, {"charges": "0/-1", "above_valence_band_eV": 0.96, "below_conduction_band_eV": 5.35, "kind": "hole localised at the defect"}], "formation_energy_with_fermi_level_at_valence_band_top_eV": {"+1": null, "0": 1.97, "-1": 2.93}, "formation_energy_with_fermi_level_in_mid_gap_eV": -0.23, "growth_for_these_energies": {"favours_the_defect": "most", "chemical_potentials_from_elements_at_0_K_eV": {"Al": -6.62, "Hf": -9.21}, "in_equilibrium_with": ["the phases into which the crystal would decompose, in its place", "O₂ gas at 1000 K and 1 bar", "solid HfSiO₄ from the Materials Project", "solid Al₂O₃ from the Materials Project"]}, "unpaired_electrons": {"+1": null, "0": 1, "-1": 0}, "capture_of_a_carrier": {"charge_before": 0, "captures": "electron", "zero_phonon_line_eV": 5.35, "relaxation_energy_eV": 1.37, "mean_phonon_energy_meV": 52, "huang_rhys_factor": 26.2, "classical_barrier_to_nonradiative_capture_eV": 2.89, "emission_peak_if_radiative_eV": 3.98, "emission_width_at_300_K_eV": 0.72}}, "ground_state": {"method": "r²SCAN", "program": "our DFT code", "energy_above_hull_meV_per_atom": 58, "magnetic_order": "none"}, "notes_on_the_results": {"notes": ["Aligned by the mean electrostatic potential, HSE06's valence-band top lies 0.74 eV below r²SCAN's, and its conduction-band bottom 0.46 eV above r²SCAN's, whose gap is 5.11 eV with the supercell's settings. These values leave out spin–orbit coupling, which hardly changes the ground state's gap. Unless it is said below, a deep level stays put while those edges move, so its depth changes by that edge's shift.", "The formation energies and levels are from single points in our DFT code with r²SCAN, at the same k-point, on the structures that VASP relaxed: the perfect cell's and the defect's at charges of +1 and −1, and also as the trapped hole distorts it. The elements' energies are our DFT code's too, as the chemical potentials are. The structures, the spins, the orbitals that decide which states count and the relaxation that follows a capture are VASP's. So are r²SCAN's own gap and band edges above, and the energy by which the perfect crystal traps a carrier, which therefore compares only roughly with the energies here.", "The level (+1/0) isn't settled, since if the localised hole comes out too deep, it comes out too near the valence band. At the level (0/−1) the hole is localised on a single O (one with 1 Al and 2 Hf neighbours). Its energy is taken from the orbital that it empties, in the distorted cell with that orbital filled, since r²SCAN would spread it out, and moves with the valence-band top from r²SCAN to HSE06.", "At a charge of −1, it has 4 O at 1.83 Å, where Hf had 4 O at 2.02 Å. At a charge of +1, it has 5 O at 1.80 to 2.00 Å, where Hf had 4 O at 2.02 Å, and lies 0.5 Å off the site, and one O atom has moved 1.3 Å off its site. At a charge of 0 the defect has the localised hole. 74% of its orbital is on one O. The O's bond to Al, of 1.83 Å, lengthens by 0.11 Å, and its 2 bonds to Hf, of 2.04 to 2.18 Å, lengthen by 0.19 Å.", "These energies put the crystal 58 meV per atom above its competing phases of other formulas, so it is taken as level with them, which narrows the chemical potentials' range or fixes them.", "At a charge of 0 the defect can capture an electron from the conduction-band bottom, which frees 5.35 eV. The atoms then move, by 4.3 amu^½ Å in mass-weighted distance, and give 1.37 eV to phonons, so the emission peaks at 3.98 eV. Of that relaxation, 0.36 eV is the correction for the cell's size, mostly for the ions' polarisation beyond it. The motion and its forces are only those within the cell. By the forces that set off that motion, the phonons' mean energy is 52 meV, and so the Huang–Rhys factor is 26. That makes the band 0.63 eV wide at half its height in the cold, and 0.72 eV at 300 K. The two states' parabolas cross 2.9 eV up, which is the classical barrier to capture without light. Any error in HSE06's gap passes into these energies. Stiff modes rule the phonons' mean energy, so the Huang–Rhys factor is a lower bound. The electron is taken from its band's edge, though by this method it first traps itself in this crystal, by 0.60 eV, which would lower the zero-phonon line by as much. In our tests in GaN, this method's emission peaks were 0.15 to 0.9 eV too low.", "By this method a hole also traps itself in the perfect crystal, by 0.67 eV, so no more than the rest of its depth binds it to the defect.", "O₂ is taken as no richer than at 1000 K and 1 bar, and all else is at 0 K. With the Fermi level less than 3.39 eV below the conduction-band bottom its energy is below zero, so it would form until it had pushed the Fermi level back. No growth is in equilibrium with so unstable a crystal. Its own atoms' chemical potentials are on average 0.06 eV higher than those that are used, and one element's may be several times that, which would shift the formation energies, but not the levels.", "The charge 0 may not be stable, since its hole moves with a band edge that may lie far beyond HSE06's. This Al has no valence electron left to give once the defect's charge is −1, so at +1 the further holes are on the host's atoms, some of which may have formed a new bond. Only the nearest neighbours are listed, so longer bonds may be left out. HSE06 often makes so wide a gap too narrow, by a few tenths of an eV or, in the widest, by over 2 eV, so levels may lie further from one edge or both than is given, and one just inside the true gap may be missed. The edges' error also passes into the formation energies of charged states, and of those with a shallow or localised carrier.", "With two or more holes, this defect may have a lower structure than the search found, since two O atoms can then bond, and not every pair was tried. So the values that this is likeliest to change aren't given, and the others are for the structures that were found."]}, "run_times": {"this_property": ["Our DFT code, HSE06 single point with band energies (12 atoms, 75 k-points, bands at 5 k-points): 48 s on 16 vCPUs (AMD EPYC).", "Our DFT code, r²SCAN single point with band energies, 2 runs (12 atoms, 147 k-points): 10 s (bands at 4 k-points) and 24 s (bands at 18 k-points) on 4 vCPUs.", "Our DFT code, r²SCAN DFPT Γ-point phonons, permittivity and Born charges with their ground state (12 atoms, 75 k-points, further k-points of its own for the field's response): 17 s on 16 vCPUs (AMD EPYC).", "pydefect, finite-size charge corrections, 16 runs: 2 to 5 s each on 4 vCPUs, summing to 45 s.", "Our DFT code, r²SCAN single point, 4 runs (96 atoms, 1 k-point): from 25 s (charged cell) to 99 s on 4 vCPUs (Intel Xeon), summing to 4.5 min.", "Its runs, timed or not, include those on the perfect crystal, and any on an element, but not those behind its hull of competing phases."]}}